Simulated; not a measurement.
{"molecule": "PdO(OH)", "what": "The cross section and rate for the ionisation of hydroxooxopalladium by electrons, with its polarisability, in the gas", "formula": "HO2Pd", "ligands": {"OH": "hydroxo"}, "about": "Each species is calculated as one molecule in vacuum, in its lowest form found. Molecules are chosen to fill series, and some have never been made.", "series": ["The ions of MO(OH), in the gas", "The ions of Pd(O)X, in the gas"], "method": {"structure": "The lowest form found of the neutral, a quartet, from starts that the learned potential OrbMol-v2 proposed. It was relaxed in ωB97X-D3(BJ), in PySCF.", "cross_section": "The binary-encounter-Bethe (BEB) model of Kim and Rudd (Phys. Rev. A 50, 3954), a formula with no fitted constant, on the binding and kinetic energies of Hartree–Fock orbitals from PySCF 2.15.1. Those are in def2-TZVP. The level with the largest share (98%) of the orbital that ωB97X-D3(BJ)'s ion lacks is moved to ωB97M-V's vertical ionisation energy, as is any that lies above that, and the others keep Hartree–Fock's energies, which are often too deep. The rates depend strongly on those levels, so they're rougher than the peak. It's the total over all the ions that a collision gives, but leaves out excitation followed by autoionisation. Orbitals of like energies are listed together. Atoms beyond Ne have that basis uncontracted, and SBKJC core potentials, after Huo and Kim (Chem. Phys. Lett. 319, 576). Ionisation from those cores is left out.", "on_G₀W₀'s_levels": "The same sum, on ωB97X-D3(BJ)'s orbitals in that basis, with their binding energies from PySCF's G₀W₀ (density-fitted, by analytic continuation), and with no level moved. Each estimates a band of the photoelectron spectrum, without spin–orbit coupling, though beyond about 20 eV a real band often breaks up into satellites. Levels that DFT puts deeper than 40 eV only keep DFT's energies, and are marked so. A level's make-up is Löwdin's, in the free atoms' orbitals. Each spin has levels of its own, which only roughly stand for the ion's multiplets.", "dipole_and_polarisability": "ωB97M-V without its VV10 term, in PySCF, with all electrons in x2c-TZVPPall and diffuse functions. The polarisability is the electronic part alone, from the dipole in small static fields."}, "checks_against_measurements": ["On 1 measured peak cross section of a transition metal's compound, BEB on Hartree–Fock's levels is off by 0.30 Å² (2.0%), but that is too few to judge. BEB on G₀W₀'s levels is off by 9.7%.", "The rates, and the cross sections away from the peak, aren't checked.", "On 23 measured first photoelectron bands of transition metals' compounds (mostly closed shells), G₀W₀ is off by a mean of 0.25 eV (2.6%) and at most 0.7 eV, which passes the limit of 5% that was set beforehand. Their deeper levels aren't checked.", "On 16 measured polarisabilities (of hydrides, halides, three metallocenes and OsO4), ωB97M-V is off by a mean of 0.31 Å³ (3.6%), which passes the limit of 6% that was set beforehand, as do its trends. It had no case like this one, so this counts as unchecked."], "doubts": ["Some of these results are doubtful; see the notes after them."], "vertical_ionisation_energy_eV": {"ωB97M-V": 10.07, "PBE0-D3(BJ)": 10.05, "r²SCAN-D4": 10.04, "B2GP-PLYP-D3(BJ)": 10.26, "CCSD(T)": 10.24}, "Hartree–Fock_orbitals_[binding_eV,kinetic_eV,electrons]": [[11.4, 53.4, 1], [11.8, 61.3, 1], [12.4, 64.4, 1, "moved to the ionisation energy"], [12.4, 71.0, 1, "moved to the ionisation energy"], [13.2, 54.2, 1], [13.3, 72.8, 1], [14.0, 77.3, 1], [14.5, 82.2, 2], [15.0, 76.1, 2], [15.9, 71.4, 1], [16.1, 86.7, 2], [16.8, 62.4, 1], [17.9, 56.6, 1], [19.2, 73.6, 2], [19.9, 69.4, 1], [31.3, 78.0, 1], [34.4, 73.3, 2], [37.1, 84.0, 1], [69.9, 70.5, 2], [71.1, 71.2, 1], [73.6, 70.6, 2], [75.7, 71.4, 1], [110.1, 44.9, 1], [113.5, 45.0, 1], [559.4, 794.5, 4]], "BEB_cross_section_Å²": {"12 eV": 0.179, "15 eV": 0.723, "20 eV": 2.14, "30 eV": 4.5, "50 eV": 6.74, "70 eV": 7.52, "100 eV": 7.75, "200 eV": 6.78, "500 eV": 4.33, "1000 eV": 2.72}, "its_peak": {"eV": 96, "Å²": 7.76}, "BEB_rate_coefficient_for_Maxwellian_electrons_m³_per_s": {"kT = 2 eV": {"value": 1.2e-16, "with_the_methods'_highest_and_lowest_ionisation_energies": [1.1e-16, 1.2e-16]}, "kT = 3 eV": {"value": 1.1e-15, "with_the_methods'_highest_and_lowest_ionisation_energies": [1e-15, 1.1e-15]}, "kT = 5 eV": {"value": 7.8e-15, "with_the_methods'_highest_and_lowest_ionisation_energies": [7.6e-15, 7.8e-15]}, "kT = 10 eV": {"value": 4.5e-14, "with_the_methods'_highest_and_lowest_ionisation_energies": [4.4e-14, 4.5e-14]}}, "on_G₀W₀'s_levels": {"G₀W₀_levels_[binding_eV,kinetic_eV,electrons,make-up]": [[10.4, 58.4, 2, "71% O 2p"], [10.4, 80.1, 1, "74% O 2p, 25% Pd 4d"], [11.1, 63.6, 1, "93% O 2p"], [11.3, 81.6, 1, "54% O 2p, 40% Pd 4d"], [11.7, 84.5, 2, "100% Pd 4d"], [12.5, 70.3, 3, "69% O 2p, 28% Pd 4d"], [12.9, 84.9, 2, "100% Pd 4d"], [13.0, 63.9, 1, "56% Pd 4d, 43% O 2p"], [13.8, 66.4, 1, "57% O 2p, 35% Pd 4d"], [14.8, 64.7, 1, "80% O 2p"], [15.3, 70.4, 1, "57% Pd 4d, 42% O 2p"], [15.6, 69.7, 1, "49% O 2p, 48% Pd 4d"], [16.4, 58.1, 1, "65% O 2p"], [17.1, 65.3, 1, "55% O 2p, 33% Pd 4d"], [27.5, 80.9, 1, "90% O 2s"], [29.6, 74.9, 2, "78% O 2s"], [30.6, 83.2, 1, "87% O 2s"], [62.7, 71.1, 5, "100% Pd 4p", "DFT's"], [64.8, 71.2, 1, "98% Pd 4p", "DFT's"], [98.4, 45.5, 2, "99% Pd 4s", "DFT's"], [523.6, 793.9, 4, "100% O 1s", "DFT's"]], "BEB_cross_section_Å²": {"12 eV": 0.243, "15 eV": 1.24, "20 eV": 3.2, "30 eV": 5.92, "50 eV": 8.41, "70 eV": 9.21, "100 eV": 9.36, "200 eV": 8.04, "500 eV": 5.07, "1000 eV": 3.16}, "its_peak": {"eV": 90, "Å²": 9.39}, "BEB_rate_coefficient_for_Maxwellian_electrons_m³_per_s": {"kT = 2 eV": 1.8e-16, "kT = 3 eV": 1.6e-15, "kT = 5 eV": 1.1e-14, "kT = 10 eV": 6e-14}, "agreement": "Its first level, at 10.37 eV, is 3% above ωB97M-V's vertical ionisation energy. Its peak is 21% above that on Hartree–Fock's levels, and its rate at kT = 3 eV is 52% above theirs."}, "in_ωB97M-V": {"dipole_moment_D": 1.28, "mean_polarisability_Å³": 7.01}, "atoms_in_ωB97X-D3(BJ)_Å": "Pd 0.000 0.000 0.000; O -1.399 0.959 -0.487; O 1.534 -0.974 0.573; H 1.733 -1.840 0.209", "notes_on_the_results": {"doubts": ["In ωB97M-V, PdO(OH)⁺ at the neutral's structure is a mixture of spins (⟨S²⟩ is 2.83, against 2.00 for a pure triplet), and no energy is corrected for that."]}, "run_times": ["ωB97X-D3(BJ) relaxations of a neutral species, with its vibrations, and its single points in four functionals and with spin–orbit coupling, and its ions at that structure, its Hartree–Fock orbitals and its dipole in small fields, in PySCF (4 atoms): 576 s on 4 vCPUs (AMD EPYC).", "ωB97X-D3(BJ) single points of a neutral and its cation, with the neutral's Hartree–Fock orbitals and G0W0 levels, in PySCF (4 atoms): 29 s on 4 vCPUs (AMD EPYC)."]}